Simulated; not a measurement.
{"formula": "Co25Ni4", "space_group": "I-43m", "property": "orbital make-up of the electronic states", "method": {"name": "r²SCAN, with Löwdin's projections of the states", "program": "our DFT code", "known_error": "In our tests on 61 crystals, our DFT code and VASP agreed within 0.05 eV on a centre and 1 point on a share nine times in ten, but another choice of orbitals often changes a share by 10 to 60% of itself, and typically moves a centre by 0.1 eV, or by 0.3 for an early metal's d and 0.7 for a metal's p."}, "notes": ["Our DFT code projects the states on free atoms' orbitals, made orthogonal by Löwdin's method, and our own script averages over energy, so counts and shares are approximate.", "A shell's centre is the mean energy of the middle 80% of its filled states, over all its element's atoms, and its marks are the means around their 10% and 90% points. Its count includes its share of the bonds, so a formally empty shell has one too.", "Energies are from the Fermi level, and states are counted down to −12 eV. A shell may have gaps between its marks, so its centre is a mean and needn't be a level. Weight in a distant band can pull a mark far out, and the centre too.", "Densities of states are of both spins, and are converged to about 5%, except beside narrow peaks and in dips. Those at the Fermi level are averaged over about 0.1 eV, so beside a steep edge they take in its tail.", "The rest of the states lies in shells that aren't named, such as most elements' outer s, or in no orbital, as between the atoms. Most metals' empty p shells aren't projected on, so their neighbours' counts and shares take in part of that weight.", "The remaining notes are on the crystal's structure and ground state.", "r²SCAN puts the magnetic metals Cr, Fe and Co too low in energy beside many of their compounds, so one that has been made can seem unstable, most of all where that element is among its competing phases.", "r²SCAN can give a metal moments that are too large, or that the real one lacks, and can choose the wrong order."], "values": {"filled_shells": {"Co 3d": {"electrons_per_atom": 7.8, "centre_eV": -2.95, "lower_mark_eV": -5.0, "upper_mark_eV": -1.0}, "Ni 3d": {"electrons_per_atom": 8.8, "centre_eV": -2.1, "lower_mark_eV": -4.1, "upper_mark_eV": -0.6}}, "states_at_the_fermi_level_per_eV_per_atom": 0.96, "mean_states_per_eV_per_atom_in_ranges_from_the_fermi_level": {"−1.5 to 0 eV": 1.01, "−0.3 to 0 eV": 0.94, "0 to 0.3 eV": 0.82, "0 to 1.5 eV": 1.15}, "shares_at_the_fermi_level_percent": {"Co 3d": 72, "Ni 3d": 19, "the rest": 9}, "states_at_the_fermi_level_per_eV_per_atom_of_its_element": {"Co 3d": 0.8, "Ni 3d": 1.33}}, "structure": {"cell": {"a": 8.57}, "sites": [["Co", "2a", 0, 0, 0], ["Co", "24g", 0.0915, 0.0915, 0.2823], ["Co", "24g", 0.141, 0.141, 0.5399], ["Ni", "8c", 0.3228, 0.3228, 0.3228]], "relaxed_in": "r²SCAN", "starting_structure": "a calculated one from the Open Quantum Materials Database"}, "ground_state": {"method": "r²SCAN", "program": "our DFT code", "energy_above_hull_meV_per_atom": 72, "magnetic_order": "ferromagnetic"}, "notes_on_the_results": {"notes": ["Within 1.5 eV of the Fermi level the density of states, per eV and atom and averaged over about 0.1 eV, is highest (2.06) at the lower end of that range. Within 1.5 eV of the Fermi level it is lowest (0.48) at the upper end of that range."]}, "run_times": {"this_property": ["Our DFT code, r²SCAN single point with density of states (29 atoms, 6×6×6 k-mesh, 11×11×11 k-mesh for the density of states, spin-polarised): 9.0 min on 16 vCPUs (Intel Xeon)."]}}